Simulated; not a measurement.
{"formula": "C12H9Cl4NO2", "space_group": "P-1", "property": "band gap", "method": {"name": "HSE06, without phonons or spin–orbit coupling, but for the values that name the coupling", "program": "dft", "known_error": ""}, "notes": ["Coordinates of k are in the reciprocal axes of the conventional cell."], "values": {"band_gap_eV": 3.52, "gap_type": "indirect", "valence_top_at": "Γ", "conduction_bottom_at": "zone-boundary point k = (−0.5, 0.5, 0.5)", "least_direct_gap_eV": 3.6, "least_direct_gap_at": "Γ", "band_gap_with_spin_orbit_eV": 3.52}, "structure": {"cell": {"a": 5.156, "b": 11.039, "c": 12.09, "alpha": 103.53, "beta": 99.73, "gamma": 102.51}, "sites": [["C", "2i", 0.0262, 0.1832, 0.45], ["C", "2i", 0.0333, 0.5995, 0.8739], ["C", "2i", 0.0435, 0.1316, 0.9035], ["C", "2i", 0.0562, 0.6967, 0.9733], ["C", "2i", 0.0501, 0.8393, 0.3535], ["C", "2i", 0.105, 0.2171, 0.0251], ["C", "2i", 0.1623, 0.4113, 0.2268], ["C", "2i", 0.1766, 0.8688, 0.4833], ["C", "2i", 0.2336, 0.7291, 0.0927], ["C", "2i", 0.2618, 0.8814, 0.2861], ["C", "2i", 0.2894, 0.2223, 0.1243], ["C", "2i", 0.3184, 0.3218, 0.2262], ["H", "2i", 0.0451, 0.2645, 0.6833], ["H", "2i", 0.0637, 0.8434, 0.6438], ["H", "2i", 0.1002, 0.2887, 0.482], ["H", "2i", 0.1117, 0.1122, 0.6595], ["H", "2i", 0.2047, 0.1452, 0.4616], ["H", "2i", 0.261, 0.9733, 0.5212], ["H", "2i", 0.3305, 0.9867, 0.307], ["H", "2i", 0.3504, 0.8268, 0.4938], ["H", "2i", 0.439, 0.8447, 0.3066], ["O", "2i", 0.1422, 0.0457, 0.8635], ["O", "2i", 0.41, 0.6813, 0.1278], ["N", "2i", 0.157, 0.8296, 0.1606], ["Cl", "2i", 0.2178, 0.5364, 0.3495], ["Cl", "2i", 0.2338, 0.4945, 0.8734], ["Cl", "2i", 0.44, 0.6617, 0.6518], ["Cl", "2i", 0.4853, 0.1156, 0.1236]], "relaxed_in": "r²SCAN+rVV10", "starting_structure": "a measured one from the Crystallography Open Database"}, "ground_state": {"method": "r²SCAN+rVV10", "program": "dft", "energy_above_hull_meV_per_atom": 252, "band_gap_eV": 2.74, "magnetic_order": "none"}, "notes_on_the_results": {"notes": ["Spin–orbit coupling doesn't change the gap in r²SCAN on this structure, and so is taken not to change HSE06's."]}, "run_times": {"this_property": ["HSE06 single point with band energies (56 atoms, 20 k-points, bands at 6 k-points): 57 s on 32 vCPUs (Intel Xeon).", "r²SCAN single point, 2 runs (56 atoms): 6 s (16 k-points) and 39 s (84 k-points) on 16 vCPUs.", "r²SCAN single point with band energies, 2 runs (56 atoms, 16 k-points): 17 s (bands at 14 k-points) and 45 s (bands at 81 k-points) on 16 vCPUs (Intel Xeon).", "r²SCAN+SOC single point with band energies (56 atoms, 16 k-points, with a search for the band edges over many further k-points): 21 s on 16 vCPUs (AMD EPYC).", "Together these used 65 vCPU-minutes.", "Of these, the runs added for a study of the band edges with spin–orbit coupling (methods run: r²SCAN, r²SCAN+SOC) used 34 vCPU-minutes.", "A calculation may also rest on runs that weren't added for it."]}}